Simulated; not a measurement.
{"formula": "V4O5F7", "space_group": "P1", "property": "relaxed structure and formation energy", "method": {"name": "r²SCAN+U (U = 1 eV on V)", "program": "dft", "known_error": "On oxides and halides with a U in our tests, it missed measured formation enthalpies by 0.03 eV per atom and volumes by 1% on average. Its competing phases and elements may have used any of our builds. Put on one zero, their energies agreed within 0.13 meV per atom in nine of ten, but about one magnetic run in fifty ended in another state."}, "notes": ["DFT took every step of the relaxation. No distortion of lower symmetry was looked for, except any that an order of spins or orbitals brings, so the crystal may be unstable against one.", "The hull is built from a list of measured and predicted phases of these elements, in the same method. Most of those were relaxed by a learned potential and then loosely by DFT, which in a few left the potential's cell as it was.", "The energies of the metals with a U, and of O₂, F₂ and Cl₂, each have a shift that is fitted to measured formation enthalpies.", "In our tests on fluorides of Cr and Co, the method favoured the metal's higher valence by about 0.2 eV per metal atom, which bears on the energy above the hull.", "A label such as V1 counts that element's sites, in the structure's order.", "The formation energy is relative to V's fitted energy, O₂'s fitted energy and F₂'s fitted energy.", "In our tests on five chlorides and bromides, the gap in r²SCAN with a U was up to 1.5 eV too narrow. We have tested no fluoride, whose gap may be several eV too narrow.", "r²SCAN+U can choose the wrong magnetic order, or give one to a crystal that really has none.", "A U can give moments to a compound with one d electron that really has none, as it does the metal SrVO₃, and VO₂, whose ions really pair."], "caution": "Some of these results are doubtful; see the notes after them.", "values": {"formation_energy_eV_per_atom": -2.749, "energy_above_hull_meV_per_atom": 28, "band_gap_eV": 1.41, "gap_is_direct": true, "least_direct_gap_eV": 1.41, "density_g_per_cm3": 3.46, "volume_Å3_per_atom": 12.48, "magnetic_order": "ferrimagnetic", "kind_of_order_is_decided_in_this_method": false, "net_moment_μB_per_formula_unit": 1.0, "dimensions_of_bonding": 3, "is_polar": true, "nearest_neighbours_Å": {"V–O": 1.6, "V–F": 1.91}, "neighbours": {"V1 and V2": "2 O (1 at 1.60 to 1.61 and 1 at 2.17 to 2.19 Å) and 4 F at 1.92 to 1.96 Å [VO₂F₄ octahedron, uneven bonds, angles 80 to 100°]", "V3": "3 O (1 at 1.61, 1 at 1.67 and 1 at 2.19 Å, the nearest two 104° apart) and 3 F (2 at 1.91 and 1 at 2.01 Å) [VO₃F₃ octahedron, uneven bonds, angles 76 to 104°]", "V4": "3 O (1 at 1.61, 1 at 1.93 and 1 at 2.18 Å) and 3 F (1 at 1.94, 1 at 1.95 and 1 at 1.96 Å) [VO₃F₃ octahedron, uneven bonds, angles 80 to 100°]", "O1, O2, O4 and O5": "2 V (1 at 1.60 to 1.61 and 1 at 2.17 to 2.19 Å) (155 to 161° apart)", "O3": "2 V at 1.67 and 1.93 Å (155° apart)", "F1, F2, F3, F4, F5, F6 and F7": "2 V at 1.91 to 2.01 Å (137 to 161° apart)"}, "shortest_distances_of_other_pairs_Å": {"V–V": 3.52}, "lowest_mixture_of_other_formulas": [{"formula": "VOF2", "space_group": "Cc", "share_of_atoms": 0.75, "formation_energy_eV_per_atom": -2.88, "structure_is_from": "our own calculations"}, {"formula": "VO2F", "space_group": "Cc", "share_of_atoms": 0.25, "formation_energy_eV_per_atom": -2.469, "structure_is_from": "the Materials Project"}], "energy_above_that_mixture_meV_per_atom": 28}, "structure": {"cell": {"a": 5.159, "b": 5.334, "c": 7.263, "alpha": 91.86, "beta": 89.89, "gamma": 89.82}, "sites": [["V", "1a", 0, 0, 0], ["V", "1a", 0.0769, 0.0766, 0.498], ["V", "1a", 0.4835, 0.5096, 0.9906], ["V", "1a", 0.564, 0.5851, 0.5148], ["O", "1a", 0.2548, 0.3188, 0.0437], ["O", "1a", 0.3182, 0.2582, 0.4625], ["O", "1a", 0.4469, 0.5431, 0.764], ["O", "1a", 0.7501, 0.8244, 0.5457], ["O", "1a", 0.8165, 0.7608, 0.9689], ["F", "1a", 0.1412, 0.0232, 0.756], ["F", "1a", 0.2463, 0.7557, 0.4488], ["F", "1a", 0.3173, 0.818, 0.063], ["F", "1a", 0.622, 0.5334, 0.2497], ["F", "1a", 0.75, 0.2627, 0.953], ["F", "1a", 0.8212, 0.3281, 0.5641], ["F", "1a", 0.9265, 0.0624, 0.2562]], "relaxed_in": "r²SCAN+U (U = 1 eV on V)", "before_relaxation": {"source": "a calculated one from the Materials Project", "space_group": "P1", "cell": {"a": 5.248, "b": 5.385, "c": 7.484, "alpha": 91.91, "beta": 90.04, "gamma": 91.08}, "sites": [["V", "1a", 0, 0, 0], ["V", "1a", 0.0628, 0.0619, 0.4982], ["V", "1a", 0.4849, 0.5085, 0.9902], ["V", "1a", 0.5532, 0.5698, 0.5124], ["O", "1a", 0.246, 0.3145, 0.0392], ["O", "1a", 0.3128, 0.2501, 0.4671], ["O", "1a", 0.4513, 0.5387, 0.7667], ["O", "1a", 0.7457, 0.8178, 0.5409], ["O", "1a", 0.8135, 0.75, 0.9742], ["F", "1a", 0.127, 0.0169, 0.7548], ["F", "1a", 0.2371, 0.7443, 0.4538], ["F", "1a", 0.318, 0.8178, 0.0571], ["F", "1a", 0.6059, 0.5264, 0.2496], ["F", "1a", 0.7411, 0.2536, 0.9553], ["F", "1a", 0.8155, 0.3204, 0.5579], ["F", "1a", 0.9271, 0.0544, 0.2543]]}}, "notes_on_the_results": {"notes": ["Through their 2 O and 4 F, V1 and V2 each share corners with 6 V (V–F/O–V 137 to 161°). Through their 3 O and 3 F, V3 and V4 each share corners with 6 V (V–O/F–V 137 to 161°).", "The strongest bonds, judged by their lengths, form a three-dimensional network, which would be layers without the V–O bonds of 2.17 Å or more.", "Another structure of this formula, one from the Materials Project in space group P1 too but with its atoms arranged differently, lies 23 meV per atom below the crystal. That structure has a formation energy of −2.772 eV per atom and 12.3 Å³ per atom, and is listed with 16 atoms in its primitive cell. On its own mesh of k-points, that structure's gap is 0.9 eV in r²SCAN+U (a full calculation may find another magnetic order, and a gap that differs by about 1 eV).", "The magnetic order is undecided, since the lowest states are too close to rank with confidence.", "The gap depends on the order: in r²SCAN+U and on the same k-points, another state, with opposed spins and no net moment, has a gap that is 0.07 eV wider.", "Occupations of the d shells' natural orbitals, out of 1 for each spin, with U = 1 eV on V: V1, majority 0.98, 0.35, 0.30, 0.29, 0.18 and minority 0.31, 0.22 × 2, 0.18, 0.08; V2, majority 0.98, 0.35, 0.29, 0.28, 0.19 and minority 0.31, 0.22 × 2, 0.19, 0.08; V3, majority 0.40, 0.37, 0.34, 0.29, 0.27 and minority 0.37, 0.33, 0.28, 0.26, 0.21; V4, majority 0.93, 0.36, 0.30, 0.29, 0.20 and minority 0.31, 0.23, 0.22, 0.20, 0.08.", "The electrons with a U may settle in several states, and this is the lowest that a search found in this cell.", "The band gap is direct, at a point near k = (0.23, −0.24, 0.51). Both edges of the gap belong to the majority spin. The valence bands are as high at the zone-boundary point k = (0, 0.5, −0.5), to within 0.01 eV. Here k is in the reciprocal axes of the conventional cell."]}, "run_times": {"relaxation_and_ground_state": ["The learned potential PET-OMat, first guess at the structure, which DFT may not use (16 atoms): 13 s on 4 vCPUs (AMD EPYC).", "r²SCAN+U single point, 68 runs (spin-polarised): from 6 s (32 atoms, 16 k-points, light settings) to 2.9 min (32 atoms, 96 k-points) on 16 vCPUs, summing to 25 min.", "r²SCAN+U single point, 18 runs (16 atoms, light settings): from 13 s (36 k-points) to 41 s (36 k-points, spin-polarised) on 4 vCPUs (Intel Xeon), summing to 8.1 min.", "r²SCAN+U search for the lowest filling of the orbitals, 4 runs (16 atoms, spin-polarised, light settings): from 29 s (18 k-points) to 61 s (12 k-points) on 4 vCPUs (Intel Xeon), summing to 3.0 min.", "r²SCAN+U relaxation, 3 runs (16 atoms, spin-polarised): from 21 s (54 k-points, 5 steps) to 36 s (48 k-points, 9 steps) on 16 vCPUs (Intel Xeon), summing to 81 s.", "r²SCAN+U single point with band energies, 2 runs (16 atoms, 192 k-points, spin-polarised): 26 s (bands at 37 k-points) and 45 s (bands at 134 k-points) on 16 vCPUs.", "Together these used 8.1 vCPU-hours."]}}